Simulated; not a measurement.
{"formula": "BaUNi2As2", "space_group": "P-3m1", "property": "relaxed structure and formation energy", "method": {"name": "r²SCAN", "program": "dft", "known_error": "On compounds of Pa to Cm in our tests, with or without rVV10, it missed over 50 measured formation enthalpies by 0.07 to 0.08 eV per atom and 147 volumes by 2.2% on average. Its competing phases and elements may have used any of our builds. Put on one zero, their energies agreed within 0.13 meV per atom in nine of ten, but about one magnetic run in fifty ended in another state."}, "notes": ["A learned potential took the relaxation's first steps, and DFT finished it. No distortion of lower symmetry was looked for, except any that an order of spins or orbitals brings, so the crystal may be unstable against one.", "The values with spin–orbit coupling rest on a further run, with no atom moved and the spins started along c. All the others leave it out. With Pa to Cm we haven't tested the coupling's effect on the formation energy against measurement, and it can differ much between functionals and between programs.", "The hull is built from a list of measured and predicted phases of these elements, in the same method. Most of those were relaxed by a learned potential and then loosely by DFT, which in a few left the potential's cell as it was.", "In our tests the cohesive energies of 22 transition metals missed by 0.4 eV per atom on average, and a compound carries its elements' errors in proportion.", "In our tests the cohesive energies of Th to Cm missed by up to 1 eV per atom.", "The states at the Fermi level are averaged over about 0.1 eV.", "Our list of phases has no other structure of this formula, so none was compared.", "A partly filled 5f shell has several states in r²SCAN, and a calculation can end in one that is up to 0.1 eV per atom above the lowest, with another gap and another ranking of the magnetic orders. In our tests, r²SCAN's volumes for metals with moments on uranium ran from 4% too small to 7% too large.", "The moments on uranium are the spins alone, without the orbital moment, which opposes the spin and is usually as large or larger. The real moments on uranium, and their order, may be quite different, and in many such metals they vanish.", "Uranium has no stable isotope, so this crystal is radioactive.", "DFT can miss strong correlation in the 5f bands of uranium, so the real states at the Fermi level may be quite different.", "r²SCAN can give a metal moments that are too large, or that the real one lacks, and can choose the wrong order."], "caution": "Some of these results are doubtful; see the notes after them.", "values": {"formation_energy_eV_per_atom": -0.882, "energy_above_hull_meV_per_atom": 0, "cohesive_energy_eV_per_atom": 4.64, "band_gap_eV": 0.0, "states_at_fermi_level_per_eV_per_atom": 0.5, "unenhanced_sommerfeld_coefficient_mJ_per_K2_per_mol_of_atoms": 1.18, "density_g_per_cm3": 8.5, "volume_Å3_per_atom": 20.93, "magnetic_order": "ferromagnetic", "kind_of_order_is_decided_in_this_method": false, "net_moment_μB_per_formula_unit": 2.04, "formation_energy_with_spin_orbit_eV_per_atom": -0.891, "band_gap_with_spin_orbit_eV": 0.0, "states_at_fermi_level_with_spin_orbit_per_eV_per_atom": 0.58, "dimensions_of_bonding": 3, "is_polar": false, "nearest_neighbours_Å": {"Ni–As": 2.4, "U–Ni": 2.87, "Ba–As": 3.34}, "neighbours": {"Ba": "6 As at 3.34 Å [BaAs₆ octahedron, angles 76 to 104°]", "U": "6 Ni at 2.87 Å and 6 As at 3.07 Å [UAs₆ octahedron, angles 84 to 96°]", "Ni": "3 As at 2.40 Å and 3 U at 2.87 Å", "As": "3 Ni at 2.40 Å, 3 U at 3.07 Å and 3 Ba at 3.34 Å"}, "shortest_distances_of_other_pairs_Å": {"Ba–Ni": 3.57, "Ni–Ni": 3.99}, "lowest_mixture_of_other_formulas": [{"formula": "BaUAs2", "space_group": "R-3m", "share_of_atoms": 0.667, "formation_energy_eV_per_atom": -1.28, "structure_is_from": "Alexandria"}, {"formula": "Ni", "share_of_atoms": 0.333}], "energy_above_that_mixture_meV_per_atom": -29}, "structure": {"cell": {"a": 4.12, "c": 8.544}, "sites": [["Ba", "1a", 0, 0, 0], ["U", "1b", 0, 0, 0.5], ["Ni", "2d", "1/3", "2/3", 0.3123], ["As", "2d", "1/3", "2/3", 0.7264]], "relaxed_in": "r²SCAN", "before_relaxation": {"source": "a calculated one from the Alexandria database", "space_group": "P-3m1", "cell": {"a": 4.137, "c": 8.521}, "sites": [["Ba", "1a", 0, 0, 0], ["U", "1b", 0, 0, 0.5], ["Ni", "2d", "1/3", "2/3", 0.3184], ["As", "2d", "1/3", "2/3", 0.722]]}}, "notes_on_the_results": {"notes": ["Through its 6 As, Ba shares faces with 2 U, edges with 6 Ba and 6 Ni, and corners with 12 U and 6 Ni. Through its 6 As, U shares faces with 2 Ba, edges with 6 U and 6 Ni, and corners with 12 Ba and 6 Ni. Through its 3 As, Ni shares edges with 3 Ba and 3 U, and corners with 3 Ba, 3 U and 6 Ni (Ni–As–Ni 118°).", "The formation energy is relative to bcc Ba, α-U, ferromagnetic fcc Ni and black As (not its usual form).", "The relaxed crystal is itself among the listed phases, one from Alexandria.", "The magnetic order is undecided, since an order that lay near or below parallel spins in rougher runs has no final run on this structure."]}, "run_times": {"relaxation_and_ground_state": ["The learned potential PET-OMat, first guess at the structure, which DFT may not use (6 atoms): 9 s on 4 vCPUs (AMD EPYC).", "r²SCAN single point, 6 runs (6 atoms): from 9 s (72 k-points, spin-polarised) to 55 s (882 k-points, spin-polarised) on 4 vCPUs (Intel Xeon), summing to 2.6 min.", "r²SCAN single point, 6 runs (spin-polarised): from 10 s (12 atoms, 225 k-points, light settings) to 1.7 min (24 atoms, 144 k-points, light settings) on 16 vCPUs (Intel Xeon), summing to 3.8 min.", "r²SCAN relaxation, 6 runs (spin-polarised): from 1.9 min (6 atoms, 405 k-points, 8 steps) to 17 min (24 atoms, 90 k-points, 9 steps) on 16 vCPUs (Intel Xeon), summing to 45 min.", "r²SCAN single point, 2 runs (spin-polarised): 2.4 min (6 atoms, 720 k-points) and 3.8 min (12 atoms, 405 k-points) on 16 vCPUs (Intel Xeon).", "r²SCAN single point with band energies (6 atoms, 720 k-points, bands at 496 k-points, spin-polarised): 5.0 min on 16 vCPUs (Intel Xeon).", "r²SCAN single point with density of states (6 atoms, 144 k-points, 1,152-point k-mesh for the density of states, spin-polarised): 38 s on 16 vCPUs (Intel Xeon).", "r²SCAN+SOC single point with density of states (6 atoms, 144 k-points, 1,152-point k-mesh for the density of states): 3.8 min on 16 vCPUs (Intel Xeon).", "Together these used 17 vCPU-hours."]}}